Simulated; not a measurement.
{"formula": "AgAuTe4", "space_group": "P2/c", "property": "the elastic constants, and the bulk, shear and Young's moduli", "method": {"name": "small strains, starting from the crystal as relaxed in PBEsol", "program": "our DFT code", "run_in": "PBEsol", "as_run": ["Our DFT code strained the relaxed crystal, in PBEsol."], "in_general": "The cell is strained slightly along each independent direction, its atoms are relaxed, and the elastic constants are read from the stresses, in the ground state's own method and magnetic order. The moduli are Hill's means for a dense polycrystal at 0 K. They say how a perfect crystal gives at first, and nothing of when it yields or breaks. Our DFT code, VASP or ABINIT gives the forces and stresses, and our own scripts fit the constants to them. Outside our DFT code they also relax the atoms, and they correct VASP's stress for its cutoff."}, "notes": ["Our DFT code strained the relaxed crystal, in PBEsol."], "caution": "Some of these results are doubtful; see the notes after them.", "values": {"bulk_modulus_in_GPa": 39, "shear_modulus_in_GPa": 24, "Young's_modulus_in_GPa": 59}, "structure": {"cell": {"a": 8.845, "b": 4.356, "c": 10.118, "beta": 124.33}, "sites": [["Ag", "2e", 0, 0.0094, 0.25], ["Au", "2b", 0.5, 0.5, 0], ["Te", "4g", 0.1961, 0.478, 0.2022], ["Te", "4g", 0.3116, 0.0744, 0.0493]], "relaxed_in": "PBEsol", "starting_structure": "a measured one from the Crystallography Open Database"}, "notes_on_the_results": {"notes": ["Elastic constants in GPa (atoms relaxed under strains of about 2%, x along a and y in the plane of a and b): C₁₁ = 68.8, C₁₂ = 31.2, C₁₃ = 23.6, C₂₂ = 51.6, C₂₃ = 18.1, C₃₃ = 97.3, C₄₄ = 19.2, C₅₅ = 28.2, C₆₆ = 36.1, C₁₅ = −6.4, C₂₅ = −8.1, C₃₅ = 11.5, C₄₆ = −8.1.", "A polycrystal, by Hill's mean: bulk modulus 39.3 GPa, shear modulus 23.8 GPa, Young's modulus 59.4 GPa, Poisson's ratio 0.25.", "A strain moves atoms by up to 0.06 Å, so a constant may depend on the strain's size."]}, "run_times": {"this_calculation": ["Our DFT code, PBEsol relaxation in a fixed cell for the elastic constants, 9 runs (12 atoms, 840 k-points): from 71 s (4 steps) to 10 min (7 steps) on 16 vCPUs, summing to 42 min.", "Our DFT code, PBEsol single point for the elastic constants (12 atoms, 840 k-points): 18 s on 16 vCPUs (AMD EPYC).", "Together these used 11 vCPU-hours."]}}